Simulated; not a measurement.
{"formula": "KVO(PO4)", "space_group": "Pna2_1", "property": "Bader charges", "method": {"name": "r²SCAN+U (U = 1 eV on V), with Bader's analysis of the density", "program": "our DFT code", "known_error": "In our tests on over 100 crystals, our DFT code's and VASP's mean charges of an element differed by 0.01 e in the median, and by about 0.3 e at most, in perchlorates, where our DFT code's match a calculation with all the electrons."}, "notes": ["Sites are numbered by element in the order of the structure's list, and are given only where an element's atoms differ by 0.05 e or more.", "A Bader charge is not an oxidation state: in a salt it's usually smaller, and in an alloy it also counts how the atoms share the space.", "Our own script averages the atoms' charges, and gives any maximum of the density on a bond between two like atoms of a non-metal or metalloid to those atoms.", "The remaining notes are on the crystal's structure and ground state.", "r²SCAN+U can choose the wrong magnetic order, or give one to a crystal that really has none.", "A U can give moments to a compound with one d electron that really has none, as it does the metal SrVO₃, and VO₂, whose ions really pair."], "caution": "The crystal's structure or ground state is in some doubt; see the notes after the results.", "values": {"mean_charges_e": {"K": 0.89, "V": 2.25, "P": 3.88, "O": -1.4}, "charges_of_unlike_sites_e": {"O1": -1.49, "O2": -1.52, "O3": -1.5, "O4": -1.5, "O5": -1.49, "O6": -1.52, "O7": -1.02, "O8": -1.02, "O9": -1.49, "O10": -1.49}, "mean_basin_volumes_Å3": {"K": 19.8, "V": 7.0, "P": 2.8, "O": 15.0}}, "structure": {"cell": {"a": 12.765, "b": 6.371, "c": 10.496}, "sites": [["K", "4a", 0.1044, 0.2035, 0], ["K", "4a", 0.1243, 0.7787, 0.2551], ["V", "4a", 0.1258, 0.4945, 0.5655], ["V", "4a", 0.2473, 0.7712, 0.8128], ["P", "4a", 0.0027, 0.3333, 0.3039], ["P", "4a", 0.1807, 0.9976, 0.5499], ["O", "4a", 0.0094, 0.5262, 0.6843], ["O", "4a", 0.0179, 0.4788, 0.4188], ["O", "4a", 0.0929, 0.8103, 0.8203], ["O", "4a", 0.1008, 0.1957, 0.2831], ["O", "4a", 0.1112, 0.188, 0.5793], ["O", "4a", 0.1109, 0.8063, 0.5228], ["O", "4a", 0.2193, 0.5403, 0.6735], ["O", "4a", 0.2261, 0.4545, 0.4227], ["O", "4a", 0.2447, 0.4538, 0.1626], ["O", "4a", 0.2463, 0.5339, 0.9341]], "relaxed_in": "r²SCAN+U (U = 1 eV on V)", "starting_structure": "a measured one from the Crystallography Open Database"}, "ground_state": {"method": "r²SCAN+U", "program": "our DFT code", "energy_above_hull_meV_per_atom": 0, "magnetic_order": "ferromagnetic", "kind_of_order_is_decided_in_this_method": false}, "notes_on_the_results": {"notes": ["The basins leave out 2% of the cell, where the density is under 0.001 electrons per bohr³.", "The remaining notes are on the crystal's structure and ground state.", "The magnetic order is undecided, since the lowest states are too close to rank with confidence.", "The gap depends on the order: in r²SCAN+U and on the same k-points, another state, with opposed spins and no net moment, has a gap that is 0.09 eV wider."]}, "run_times": {"this_property": ["Our DFT code, r²SCAN+U single point with Bader charges (64 atoms, 54 k-points, spin-polarised): 3.1 min on 16 vCPUs (AMD EPYC)."]}}